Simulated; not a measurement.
{"formula": "CaAg2CrF8", "space_group": "P2/m", "property": "a calculation that gave no result", "of": {"calculation": "a fit to the energies of spin orders", "settings": {"transition": "Curie"}}, "method": {"name": "a fit to the energies of spin orders, for the crystal as relaxed in r²SCAN+U (U = 1 eV on Cr)", "program": "The DFT code for the ground state"}, "notes": ["The remaining notes are on the crystal's structure and ground state.", "r²SCAN+U can choose the wrong magnetic order, or give one to a crystal that really has none."], "caution": "The crystal's structure or ground state is in some doubt; see the notes after the results.", "structure": {"cell": {"a": 4.779, "b": 6.753, "c": 5.305, "beta": 94.91}, "sites": [["Ag", "2i", 0, 0.2631, 0], ["Ca", "1g", 0.5, 0, 0.5], ["Cr", "1h", 0.5, 0.5, 0.5], ["F", "2m", 0.1119, 0, 0.237], ["F", "2n", 0.1605, 0.5, 0.2813], ["F", "4o", 0.3743, 0.2868, 0.7013]], "relaxed_in": "r²SCAN+U (U = 1 eV on Cr)", "starting_structure": "a calculated one from the Alexandria database"}, "ground_state": {"method": "r²SCAN+U", "program": "dft", "energy_above_hull_meV_per_atom": 48, "magnetic_order": "ferrimagnetic", "kind_of_order_is_decided_in_this_method": false}, "notes_on_the_results": {"notes": ["The calculation in r²SCAN+U (U = 1 eV on Cr) gave no ordering temperature. The couplings were to be fitted to the energies of collinear orders. 14 runs were made, in cells of up to 24 atoms, of which 4 are left out, for moments that changed their sizes or directions. The k-meshes have 54 to 108 points. That leaves too few to fix the couplings, so there are no values. Spins that turn over or change size with their order don't follow a Heisenberg model.", "The remaining notes are on the crystal's structure and ground state.", "The magnetic order is undecided, since the lowest states are too close to rank with confidence.", "The gap depends on the order: in r²SCAN+U and on the same k-points, another state, with opposed spins and no net moment, has a gap that is 0.10 eV wider.", "The crystal has moments on Ag, which has no U, and in our tests on such compounds so narrow a gap in r²SCAN+U was typically a seventh of HSE06's."]}, "run_times": {"this_calculation": ["r²SCAN+U single point, 3 runs (12 atoms, 108 k-points, spin-polarised): 25 to 36 s each on 4 vCPUs (AMD EPYC), summing to 88 s.", "r²SCAN+U single point, 11 runs (24 atoms, spin-polarised): from 14 s (60 k-points) to 26 s (54 k-points) on 16 vCPUs (AMD EPYC), summing to 3.4 min.", "Together these used 60 vCPU-minutes."]}}